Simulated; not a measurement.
{"formula": "Ca2MgWO6", "space_group": "P2_1/c", "property": "surface energy and band edges", "of": {"face": "(0 0 1)", "termination": "half a plane of Ca2O2, with 2 O at 1.52 Å beneath it as cut"}, "method": {"name": "r²SCAN on a slab, with HSE06 for the band edges that are marked so", "program": "dft", "known_error": "In our tests on ten faces, ionisation energies were on average 0.4 eV off in HSE06 and 0.8 in r²SCAN, and up to 1.1 and 1.7 too low (MgO), and seven faces' affinities 0.3 and 0.4 eV off on average, and up to 0.9 and 1.2; the surface energy is untested."}, "notes": ["The band edges are the crystal's own, and leave out the face's states in the gap.", "The cut leaves half of one plane on each side, and a face that ends in a whole plane can have very different values.", "The cut breaks 26.7 Ca–O (2.36 to 2.73 Å) and 6.7 Mg–O (2.06 Å) bonds per nm², for the two new faces together.", "The slab is bare and stoichiometric. A learned potential (PET-OMat) chose its cut and starting positions, from which r²SCAN relaxed it, with its middle held. A reconstruction may have been missed.", "The values leave out spin–orbit coupling.", "The remaining notes are on the crystal's structure and ground state.", "In a wide-gap oxide of Ti, V, Nb, Ta, Mo or W, the gap in r²SCAN is typically 0 to 15% below the measured edge of absorption, by our tests."], "values": {"surface_energy_J_per_m2": 1.46, "ionisation_energy_eV": 4.97, "electron_affinity_eV": 1.15, "ionisation_energy_hse06_eV": 5.67, "electron_affinity_hse06_eV": 0.8, "gap_at_face_eV": 3.51, "filled_surface_states_above_valence_top_eV": 0.31, "tensile_surface_stress_averaged_over_directions_N_per_m": 0.7, "outer_atoms_move_out_from_slab_middle_A": {"O": 0.04, "Ca": -0.33}}, "structure": {"cell": {"a": 5.402, "b": 5.556, "c": 9.396, "beta": 124.95}, "sites": [["Ca", "4e", 0.2362, 0.0509, 0.7478], ["Mg", "2a", 0, 0, 0], ["W", "2d", 0.5, 0, 0.5], ["O", "4e", 0.17, 0.1953, 0.4563], ["O", "4e", 0.2589, 0.7162, 0.4509], ["O", "4e", 0.3483, 0.0276, 0.2595]], "relaxed_in": "r²SCAN", "starting_structure": "a measured one from the Crystallography Open Database", "slab": {"atoms": 60, "thickness_A": 23.1, "surface_cell": {"a": 5.4, "b": 5.56, "gamma": 90.0}}}, "ground_state": {"method": "r²SCAN", "program": "dft", "energy_above_hull_meV_per_atom": 0, "magnetic_order": "none"}, "notes_on_the_results": {"notes": ["Another cut of this face gives 1.36 J/m², as the mean of its two sides."]}, "run_times": {"this_property": ["The learned potential PET-OMat, first guess at the structure, which DFT may not use (20 atoms): 14 s on 4 vCPUs (Intel Xeon).", "The learned potential PET-OMat, screening and relaxations of candidate slabs, 3 runs (at most 128 atoms): from 92 s (1 face) to 19 min (14 faces) on 16 vCPUs, summing to 23 min.", "r²SCAN relaxation in a fixed cell (40 atoms, 9 k-points, cell with vacuum, 8 steps): 53 s on 4 vCPUs (AMD EPYC 9R45).", "r²SCAN relaxation in a fixed cell, 7 runs (9 k-points, cell with vacuum): from 18 s (40 atoms, 6 steps) to 89 s (60 atoms, 10 steps) on 16 vCPUs, summing to 5.7 min.", "r²SCAN single point, 7 runs: from 11 s (20 atoms, 60 k-points) to 64 s (40 atoms, 12 k-points, cell with vacuum) on 4 vCPUs, summing to 4.0 min.", "r²SCAN single point, 9 runs (cell with vacuum): from 17 s (40 atoms, 9 k-points) to 62 s (60 atoms, 16 k-points) on 16 vCPUs (AMD EPYC), summing to 5.2 min.", "r²SCAN single point with band energies, 4 runs (60 atoms, cell with vacuum): from 82 s (12 k-points, bands at 22 k-points) to 2.0 min (16 k-points, bands at 38 k-points) on 16 vCPUs (AMD EPYC), summing to 6.2 min.", "r²SCAN single point with band energies, 2 runs (20 atoms, bands at 1 k-point): 9 s (24 k-points) and 14 s (36 k-points) on 4 vCPUs (AMD EPYC).", "HSE06 single point with band energies (20 atoms, 24 k-points, bands at 4 k-points): 22 s on 16 vCPUs (AMD EPYC).", "HSE06 single point, 4 runs (40 atoms, cell with vacuum): from 4.9 min (9 k-points) to 7.6 min (6 k-points) on 16 vCPUs (AMD EPYC), summing to 25 min.", "Together these used 18 vCPU-hours.", "These runs were for 4 cuts of its faces together."]}}